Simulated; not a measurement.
{"formula": "NaGdTiO4", "space_group": "P4/nmm", "property": "relaxed structure and formation energy", "method": {"name": "r²SCAN", "program": "dft", "known_error": "On oxides and halides in our tests, it missed measured formation enthalpies by 0.07 eV per atom and volumes by 1% on average. Its competing phases and elements may have used one too. Put on one zero, their energies agreed within 0.13 meV per atom in nine of ten, but about one magnetic run in fifty ended in another state."}, "notes": ["A learned potential took the relaxation's first steps, and DFT finished it. No distortion of lower symmetry was looked for, except any that an order of spins or orbitals brings, so the crystal may be unstable against one.", "The hull is built from a list of measured and predicted phases of these elements, in the same method. Most of those were relaxed by a learned potential and then loosely by DFT, which in a few left the potential's cell as it was.", "In our tests the cohesive energies of 22 transition metals missed by 0.4 eV per atom on average, and a compound carries its elements' errors in proportion.", "A label such as O1 counts that element's sites, in the structure's order.", "A real form can lie above another if it is made at high pressure or temperature. DFT can also misrank two forms, as r²SCAN puts rutile above anatase, and hcp Co above bcc.", "The gap in r²SCAN is typically 20 to 30% too narrow, by our tests.", "r²SCAN can choose the wrong magnetic order, or give one to a crystal that really has none."], "values": {"formation_energy_eV_per_atom": -3.215, "energy_above_hull_meV_per_atom": 21, "cohesive_energy_eV_per_atom": 6.24, "band_gap_eV": 2.97, "gap_is_direct": false, "least_direct_gap_eV": 3.0, "density_g_per_cm3": 5.53, "volume_Å3_per_atom": 12.54, "magnetic_order": "antiferromagnetic", "kind_of_order_is_decided_in_this_method": true, "net_moment_μB_per_formula_unit": 0.0, "dimensions_of_bonding": 3, "is_polar": false, "nearest_neighbours_Å": {"Ti–O": 1.75, "Gd–O": 2.22, "Na–O": 2.29}, "neighbours": {"Na": "9 O (1 at 2.29, 4 at 2.62 and 4 at 3.04 Å)", "Gd": "9 O (1 at 2.22, 4 at 2.43 and 4 at 2.66 Å)", "Ti": "6 O (1 at 1.75, 4 at 1.92 and 1 at 2.57 Å) [TiO₅ square pyramid]", "O1": "5 Gd (1 at 2.22 and 4 at 2.66 Å) and 1 Ti at 2.57 Å", "O2": "1 Ti at 1.75 Å and 5 Na (1 at 2.29 and 4 at 2.62 Å)", "O3": "2 Ti at 1.92 Å (150° apart), 2 Gd at 2.43 Å and 2 Na at 3.04 Å"}, "shortest_distances_of_other_pairs_Å": {"Na–Ti": 3.24, "Gd–Ti": 3.34, "Na–Na": 3.37, "Gd–Gd": 3.7, "Ti–Ti": 3.7, "Na–Gd": 3.99}, "lowest_mixture_of_other_formulas": [{"formula": "Gd2TiO5", "space_group": "Pnma", "share_of_atoms": 0.571, "formation_energy_eV_per_atom": -3.664, "structure_is_from": "the Materials Project"}, {"formula": "Na2TiO3", "space_group": "C2/c", "share_of_atoms": 0.429, "formation_energy_eV_per_atom": -2.663, "structure_is_from": "Alexandria"}], "energy_above_that_mixture_meV_per_atom": 21}, "structure": {"origin_choice": 2, "cell": {"a": 3.7, "c": 12.826}, "sites": [["Na", "2c", 0.25, 0.25, 0.0828], ["Gd", "2c", 0.25, 0.25, 0.3939], ["Ti", "2c", 0.25, 0.25, 0.7678], ["O", "2c", 0.25, 0.25, 0.5672], ["O", "2c", 0.25, 0.25, 0.9044], ["O", "4f", 0.75, 0.25, 0.2709]], "relaxed_in": "r²SCAN", "before_relaxation": {"source": "a calculated one from the Materials Project", "space_group": "P4/nmm", "origin_choice": 2, "cell": {"a": 3.742, "c": 12.912}, "sites": [["Na", "2c", 0.25, 0.25, 0.0832], ["Gd", "2c", 0.25, 0.25, 0.3942], ["Ti", "2c", 0.25, 0.25, 0.7665], ["O", "2c", 0.25, 0.25, 0.5664], ["O", "2c", 0.25, 0.25, 0.9036], ["O", "4f", 0.75, 0.25, 0.2717]]}}, "notes_on_the_results": {"notes": ["Through its 9 O, Na shares faces with 4 Na, 1 Gd and 4 Ti, edges with 4 Na, and corners with 4 Na, 4 Gd and 1 Ti. Through its 9 O, Gd shares faces with 1 Na, 4 Gd and 4 Ti, edges with 4 Gd, and corners with 4 Na, 4 Gd and 1 Ti. Through its 6 O, Ti shares faces with 4 Na and 4 Gd, and corners with 1 Na, 1 Gd and 4 Ti (Ti–O–Ti 150°).", "The formation energy is relative to bcc Na, ferromagnetic hcp Gd, ω-Ti (lower in r²SCAN than its usual form) and O₂ molecules.", "Another structure of this formula, one from the Materials Project in space group Pbcm, lies 7 meV per atom below the crystal. That structure has a formation energy of −3.222 eV per atom and 12.6 Å³ per atom, and is listed with 28 atoms in its primitive cell. On its own mesh of k-points, that structure's gap is 3.0 eV in r²SCAN (a full calculation may find another magnetic order, and a gap that differs by about 1 eV). The Materials Project or the COD lists a sample in that space group.", "The relaxed crystal is itself among the listed phases, one from the Materials Project, and the Materials Project or the COD lists a sample in its space group.", "The band gap is indirect, from A to Γ. The least direct gap lies at Γ."]}, "run_times": {"relaxation_and_ground_state": ["r²SCAN single point, 10 runs (spin-polarised): from 12 s (14 atoms, 50 k-points, light settings) to 31 s (14 atoms, 196 k-points) on 4 vCPUs (AMD EPYC), summing to 3.3 min.", "r²SCAN single point, 2 runs (spin-polarised, light settings): 12 s (28 atoms, 32 k-points) and 35 s (56 atoms, 16 k-points) on 16 vCPUs (AMD EPYC).", "r²SCAN relaxation (14 atoms, 50 k-points, spin-polarised, 7 steps): 25 s on 4 vCPUs (AMD EPYC).", "r²SCAN single point with band energies (14 atoms, 196 k-points, bands at 45 k-points, spin-polarised): 19 s on 16 vCPUs (AMD EPYC).", "r²SCAN single point with band energies (14 atoms, 196 k-points, bands at 13 k-points, spin-polarised): 40 s on 4 vCPUs (AMD EPYC).", "Together these used 35 vCPU-minutes."]}}